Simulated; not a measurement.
{"formula": "Ac2RuO6", "space_group": "P2_1/c", "property": "electric field gradients and quadrupole couplings", "method": {"name": "r²SCAN", "program": "dft", "known_error": "In our tests on 74 crystals, none a known magnet or with a U, 83 quadrupole couplings lay typically 10% from the measured ones, but small ones can be far off, and in four salts with nearly degenerate d orbitals Fe's Mössbauer splittings were mostly 1.6 to 3 times too large."}, "notes": ["The gradients are for atoms at rest. Vzz is the tensor's principal value of largest size. A coupling is the size of eQVzz/h, for the isotope's tabulated quadrupole moment Q (Stone, IAEA, INDC(NDS)-0833, 2021). A site's number counts its element's sites in the structure's order.", "We haven't compared a gradient at Ac with measurement, so the known error doesn't cover it.", "The gradients are those of the magnetic state, whose order, uneven filling of the orbitals or slight distortion can give a site a gradient or an asymmetry that the structure's symmetry forbids. Where it makes a site's atoms differ, the largest is given. An NQR line leaves out the hyperfine field of that order, which would split it.", "The values leave out spin–orbit coupling.", "The remaining notes are on the crystal's structure and ground state.", "The magnetic orders were compared without spin–orbit coupling, which is strong on Ru, and can change which is lowest.", "r²SCAN can choose the wrong magnetic order, or give one to a crystal that really has none."], "caution": "Some of these results are doubtful; see the notes after them.", "values": {"sites": {"Ac": {"Vzz_1e21_V_per_m2": -18.0, "asymmetry": 0.49}, "Ru": {"Vzz_1e21_V_per_m2": -7.93, "asymmetry": 0.85, "isotope": "101Ru", "quadrupole_coupling_size_MHz": 88.2, "highest_NQR_line_MHz": 23.9}, "O1": {"Vzz_1e21_V_per_m2": -3.5, "asymmetry": 0.63, "Vzz_axis": "at 89° to its shortest bond (to Ru)", "isotope": "17O", "quadrupole_coupling_size_MHz": 2.17, "highest_NQR_line_MHz": 0.609}, "O2": {"Vzz_1e21_V_per_m2": -4.45, "asymmetry": 0.96, "Vzz_axis": "at 86° to its shortest bond (to Ru)", "isotope": "17O", "quadrupole_coupling_size_MHz": 2.76, "highest_NQR_line_MHz": 0.733}, "O3": {"Vzz_1e21_V_per_m2": 5.74, "asymmetry": 0.33, "Vzz_axis": "towards a neighbouring Ru", "isotope": "17O", "quadrupole_coupling_size_MHz": 3.55, "highest_NQR_line_MHz": 1.04}}}, "structure": {"cell": {"a": 5.6, "b": 6.523, "c": 9.129, "beta": 122.42}, "sites": [["Ac", "4e", 0.2834, 0.0939, 0.746], ["Ru", "2a", 0, 0, 0], ["O", "4e", 0.1257, 0.0418, 0.2355], ["O", "4e", 0.1881, 0.7392, 0.0568], ["O", "4e", 0.3393, 0.1436, 0.0452]], "relaxed_in": "r²SCAN", "starting_structure": "a calculated one from the Alexandria database"}, "ground_state": {"method": "r²SCAN", "program": "dft", "energy_above_hull_meV_per_atom": 17, "magnetic_order": "ferromagnetic", "kind_of_order_is_decided_in_this_method": false}, "notes_on_the_results": {"notes": ["By Löwdin's projections, O1's p orbital along the axis of Vzz holds 1.65 electrons, and the two across it 1.56 each on average; O2's p orbital along the axis of Vzz holds 1.68 electrons, and the two across it 1.57 each on average; O3's p orbital along the axis of Vzz holds 1.53 electrons, and the two across it 1.65 each on average. These counts move charge from anions to cations, so they compare only between sites with like neighbours, and to about 0.03 electron. In our tests an imbalance of under 0.2 electron followed the gradient poorly.", "Where the asymmetry is near 1, Vzz's sign and axis say little.", "The remaining notes are on the crystal's structure and ground state.", "The magnetic order is undecided, since the lowest states are too close to rank with confidence.", "The gap depends on the order: in r²SCAN and on the same k-points, another state, with opposed spins and no net moment, has a gap of 0.20 eV.", "Without a U, the gap in r²SCAN of a compound with moments on an open d shell can be several times too narrow."]}, "run_times": {"this_property": ["r²SCAN single point with electric field gradients, 2 runs (18 atoms, spin-polarised): 70 s (672 k-points) and 83 s (320 k-points) on 16 vCPUs.", "r²SCAN single point (18 atoms, 384 k-points, spin-polarised): 3.7 min on 16 vCPUs (Intel Xeon).", "Together these used 1.7 vCPU-hours."]}}